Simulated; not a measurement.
{"fragment": "F", "formula": "F", "covered_by": "F*, 20 in the cell, or 14.8 a nm²", "face": "Mo₃Si(110)", "about": "Part of a network of reactions for the thermal atomic layer deposition of Mo3Si on itself. The slab was cut from the crystal at rev-vdW-DF2's lattice (a = 4.891 Å), and is 6.7 Å thick, with its lowest 44% of atoms held and Si outermost. In rev-vdW-DF2 it had the lowest surface energy of 15 endings of 5 low-index faces that aren't polar, each in its smallest cell, at chemical potentials midway between those of the film's equilibria with its two neighbouring solids. In rev-vdW-DF2's tests of this slab with Cl, CO and an adatom, a finer k-mesh than the energies' moved an energy of adsorption by up to 0.008 eV (0.5%), a wider cell (where the site was the same) by 0.005 eV (0.3%), and more held layers by 0.05 eV (3.1%), where the percentages are of those energies' mean size.", "method": "Plane-wave PAW DFT in our DFT code. rev-vdW-DF2 made the structures and vibrations, from starts that learned potentials proposed, and r²SCAN+rVV10, optB88-vdW and RPBE are single points on those structures. optB88-vdW is close kin to rev-vdW-DF2, so their agreement shows little. RPBE has no dispersion, so it binds large fragments too weakly, to the slab and to each other. A star marks what is adsorbed. Energies are electronic, with no zero-point energy unless they say so. PET-MAD ran with D3 dispersion. The slab is Mo48Si24, with its lowest 32 atoms held, in a cell of 1.35 nm² by 22.5 Å, with a dipole correction. Its k-mesh is 2×2 shifted for structures and 3×3 shifted for energies, which are extrapolated from a Gaussian smearing of 0.2 eV. Each energy had a search for lower electronic states. rev-vdW-DF2's also tested for a magnet, and the other methods have spin only where it found one. In a bond or a structure the slab's atoms are marked (s) and the layer's (l), and z is from the slab's highest atom under the layer alone. Atoms count as bonded within 1.22 times the sum of their covalent radii plus 0.1 Å, and hollows of different stacking aren't told apart. Wavenumbers are with the slab held still, so by the reduced mass the stretch of a bond to one of its atoms is too low, by up to about half where that atom is much the lighter. The layer is held still too, so the stretch of a heavy atom's bond to one of its light atoms can be several times too low. The layer's copies are spectators, and whatever the equation names is added to them. Every structure has that same count, which stay whole on the slab but are arranged anew, and its energy is taken against the layer alone, as its own search arranged it, which needn't be the lowest way. What is added can squeeze the spectators into the rest of a small cell, which can cost more than on a wide face at this coverage. Only a metal atom that is added, bare or in a complex, may bond to spectators, and not if one of its ligands is their like. Any other bond to one counts as another species, and so as another step. Whether such a layer would form, or last at a process's temperature, isn't tested here.", "the_layer_alone_in_rev-vdW-DF2": {"copies_by_their_bonds": {"F to 1 Mo and 1 Si": 13, "F to 1 Si": 7}, "it_rebuilds_the_face": "It moves atoms of the slab by up to about 1.2 Å."}, "known_errors": ["Against 9 binding energies of H, O and small molecules on Ru, Rh and Ir, derived from measurements, the mean absolute error was 0.33 eV (29% of the mean size) in rev-vdW-DF2, 0.49 (43%) in r²SCAN+rVV10, 0.33 (29%) in optB88-vdW and 0.29 (25%) in RPBE. In rev-vdW-DF2, all of them were too strong. RPBE's error is mostly that of NH₃ and two alkanes, which it binds too weakly or not at all. In rev-vdW-DF2, 7 differences between them of over 0.2 eV (0.61 on average) were 25% off, and 100% had the right sign. So rev-vdW-DF2 missed our pass mark (0.2 eV and 25%, with differences under 50% off and 85% right in sign). Trends between faces are barely tested. No measured case had a halogen, a precursor or a large ligand, or was on Mo or a compound.", "That check is of clean faces. Among spectators only two values were checked, water's binding among O on Ru and CO's barrier to burning among O on Rh (with 0.44 of a layer, against the measured 0.5), and the mean absolute error was 0.18 eV (20% of the mean size) in rev-vdW-DF2, 0.33 (37%) in r²SCAN+rVV10, 0.18 (21%) in optB88-vdW and 0.27 (30%) in RPBE. These are too few for a pass.", "A lower arrangement may exist. A fragment that is no step's reactant has seldom had such a start.", "Of 161 random states and tops on covered faces, a search twice as long from another seed found one lower by over 0.1 eV for 29 (18%), by 1.12 eV at most, and only a higher one for 25. It found one for 1 of the 2 that had none.", "In 14 random cases with no spin in the narrower cells, VASP's r²SCAN+rVV10 gave the saddles' heights over their two ends within 0.008 eV of this program's on average (1.0% of their mean size), and 0.04 eV at worst."], "search": "The learned potential PET-MAD relaxed 116 starts, and then 64 changes to the lowest. Some were set aside, as one of the slab's atoms left its site (5 starts). Another learned potential relaxed the lowest again. DFT relaxed 5 of the proposed structures.", "reaction": "F(g) → F*", "its_energy_eV": {"covered": {"rev-vdW-DF2": -4.62, "r²SCAN+rVV10": -4.62, "optB88-vdW": -4.68, "RPBE": -3.95, "range": "0.73 eV, 16% of their mean size (0.06 eV without RPBE)", "signs": "agree"}, "clean": {"rev-vdW-DF2": -5.09, "r²SCAN+rVV10": -4.92, "optB88-vdW": -5.08, "RPBE": -4.7}}, "rise_from_the_clean_face_eV": {"rev-vdW-DF2": 0.47, "r²SCAN+rVV10": 0.3, "optB88-vdW": 0.4, "RPBE": 0.74, "range": "0.44 eV, 92% of their mean size (0.17 eV without RPBE)", "signs": "agree"}, "in_rev-vdW-DF2": {"bonded": "F to 1 Mo and 1 Si", "bonded_on_the_clean_face": "F to 1 Si", "bonds_to_the_slab_Å": {"F1–Si(s)": [1.69], "F1–Mo(s)": [2.28]}, "bader_charge_e": -0.83, "work_function_eV": {"the_layer_alone": 6.29, "with_it": 6.24}, "wavenumbers_cm-1": "217 323 516", "to_the_nearest_spectators_Å": ["F1–F(l) 2.39", "F1–F(l) 2.48", "F1–F(l) 2.49"], "structure_Å": "F1 0.00 0.00 0.46; Mo(s) -0.93 0.96 -1.39; Si(s) -0.05 -1.60 -0.08; F(l) 1.61 -1.76 0.27; F(l) -0.62 -2.27 1.25; F(l) -2.10 1.34 0.52"}, "notes_on_the_results": {"doubts": ["F*, with the layer, moves an atom of the slab by about 1.13 Å, so it doesn't simply lie on the face as that was cut."]}, "run_times": ["a search for a fragment's layers with the learned potential PET-MAD (104 atoms): 5,550 s on 16 vCPUs (AMD EPYC).", "anneals by molecular dynamics, and relaxations with a learned potential, and not DFT (92 atoms): 136 s on one shared H100.", "relaxations with a learned potential, and not DFT, 2 runs (92 to 93 atoms): 2 s each on one shared H100.", "rev-vdW-DF2 relaxation of a slab in our DFT code, 10 runs (92 to 93 atoms): 71 to 303 s each on 16 vCPUs (AMD EPYC, Intel Xeon).", "rev-vdW-DF2 single point on a slab in our DFT code, with a search for lower electronic states, 4 runs (92 to 93 atoms): 34 to 366 s each on 16 vCPUs (AMD EPYC, Intel Xeon).", "a search for a fragment's poses with the learned potential PET-MAD (73 atoms): 41 s on 16 vCPUs (AMD EPYC).", "a search for a fragment's poses among spectators with the learned potential PET-MAD (93 atoms): 848 s on 16 vCPUs (Intel Xeon).", "r²SCAN+rVV10 single point on a slab in our DFT code, with a search for lower electronic states, 2 runs (92 to 93 atoms): 315 to 704 s each on 16 vCPUs (Intel Xeon).", "optB88-vdW single point on a slab in our DFT code, with a search for lower electronic states, 2 runs (92 to 93 atoms): 64 to 87 s each on 16 vCPUs (AMD EPYC).", "RPBE single point on a slab in our DFT code, with a search for lower electronic states, 2 runs (92 to 93 atoms): 63 to 85 s each on 16 vCPUs (AMD EPYC).", "rev-vdW-DF2 force constants of an adsorbate by finite differences in our DFT code (93 atoms): 213 s on 16 vCPUs (Intel Xeon)."]}